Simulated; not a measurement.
{"formula": "Fe4Ga", "space_group": "I4/m", "property": "a calculation that gave no result", "of": {"calculation": "a search for hops corrected by DFT", "settings": {"ion": "Fe", "by": "interstitial", "directions": 1}}, "method": {"name": "a search for hops corrected by DFT, for the crystal as relaxed in r²SCAN", "program": "UPET 0.3.1, and the DFT code"}, "notes": ["The remaining notes are on the crystal's structure and ground state.", "r²SCAN puts the magnetic metals Cr, Fe and Co too low in energy beside many of their compounds, so one that has been made can seem unstable, most of all where that element is among its competing phases.", "r²SCAN can give a metal moments that are too large, or that the real one lacks, and can choose the wrong order."], "caution": "The crystal's structure or ground state is in some doubt; see the notes after the results.", "structure": {"cell": {"a": 5.58, "c": 3.917}, "sites": [["Fe", "8h", 0.2018, 0.4008, 0], ["Ga", "2a", 0, 0, 0]], "relaxed_in": "r²SCAN", "starting_structure": "a calculated one from the Alexandria database"}, "ground_state": {"method": "r²SCAN", "program": "dft", "energy_above_hull_meV_per_atom": 69, "magnetic_order": "ferromagnetic"}, "notes_on_the_results": {"notes": ["No barrier is given for interstitial Fe, since DFT didn't settle the saddle in 10 steps from the learned potential's structure. The search ran in the learned potential PET-OMat, in a supercell of 80 atoms that repeats every 11.1 Å, with the crystal's lattice held. The interstitial is neutral, since the crystal is a metal. As the potential relaxes it in this supercell, without DFT, the interstitial can rest in several forms. The lowest turned up only along one of the paths, and is a pair of Fe atoms 1.96 Å apart that share one Fe site. Form A, which is 0.22 eV higher, is a pair of Fe atoms 1.98 Å apart that share one Fe site. Form B, which is 0.23 eV higher, is at (0.19, 0.08, 0.00), with 5 Fe at 2.20 to 2.50 Å and 1 Ga at 2.20 Å (1 atom of Ga has moved 1.1 Å). Form C, which is 0.41 eV higher, is a pair of Fe atoms 2.01 Å apart that share one Fe site. Form D, which is 0.61 eV higher, is at (0.00, 0.50, 0.25), with 4 Fe at 2.15 Å, 2 more Fe at 2.96 Å and 4 Ga at 2.97 to 3.01 Å. In r²SCAN, form B is the lowest, and form C is 0.03 eV higher, the form that turned up along a path is 0.22 eV higher and form A is 0.24 eV higher. Energies are counted from the interstitial's lowest form, and the potential's values, in the same supercell, are in brackets. Those values, all of the potential's other figures below and the lengths of the hops come from structures that the potential relaxed and DFT didn't. The potential's figures are counted from its own lowest form, which it puts 0.23 eV below the one that is lowest in r²SCAN. The interstitial's hops calculated in r²SCAN are one from form B to form C, in which 2 atoms move together, by 1.96 and 1.14 Å, with its saddle at 0.63 eV (0.43); one from form B to form B, of 2.27 Å, at 0.85 eV (0.47); one from form C to form C, in which 3 atoms move together, by 1.68, 1.14 and 0.88 Å, at 0.95 eV (0.44). DFT's steps broke off before they had settled the saddle at 0.95 eV, the saddle at 0.63 eV and the saddle at 0.85 eV, so each of those energies is only the last step's, and is no result. The potential's own energies, on structures that it relaxed and DFT didn't, give 0.47 eV in this supercell. Taken as they stand, DFT's give a path in the ab plane at 0.85 eV. That figure comes from a run that broke down, so it is no result. The path also needs 1 other kind of hop, with a lower saddle, which only the potential calculated. The potential's own figures are also in doubt, since the interstitial's forms shift against each other by 0.15 eV between supercells of 80 and 320 atoms. Within one search, any second potential only recalculates the energies, with no atom moved, and its figures aren't given here.", "The remaining notes are on the crystal's structure and ground state.", "Learned potentials relaxed some other structures of this formula and put them higher, and DFT didn't calculate them, so one may still be lower."]}, "run_times": {"this_calculation": ["The learned potential PET-OMat, relaxations and nudged elastic bands for an interstitial's hops, then single points of the smaller cell in MACE-MPA-0 (81 atoms, at least 17 paths, minima and saddles relaxed again with 321 atoms): 90 min on 16 vCPUs (AMD EPYC).", "The learned potential PET-OMat, finite-difference Hessian to precondition DFT's steps, 7 runs (81 atoms): 61 to 70 s each on 4 vCPUs (AMD EPYC), summing to 7.6 min.", "r²SCAN single point, 44 runs (81 atoms, 4×4×4 k-mesh, spin-polarised): 4.4 to 18 min each on 16 vCPUs, summing to 6.1 h.", "Together these used 123 vCPU-hours."]}}